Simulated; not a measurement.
{"formula": "BaPt(PO4)2", "space_group": "C2/m", "property": "surface energy and band edges", "of": {"face": "(0 0 1)", "termination": "half a plane of Ba, with O at 0.97 Å beneath it as cut"}, "method": {"name": "r²SCAN on a slab, with HSE06 for the band edges that are marked so", "program": "dft", "known_error": "In our tests on ten faces, ionisation energies were on average 0.4 eV off in HSE06 and 0.8 in r²SCAN, and up to 1.1 and 1.7 too low (MgO), and seven faces' affinities 0.3 and 0.4 eV off on average, and up to 0.9 and 1.2; the surface energy is untested."}, "notes": ["The cut leaves half of one plane on each side, and a face that ends in a whole plane can have very different values.", "The cut breaks 24.0 Ba–O (2.77 to 3.11 Å) bonds per nm², for the two new faces together.", "The slab is bare and stoichiometric. A learned potential (PET-OMat) chose its cut and starting positions, from which r²SCAN relaxed it, with its middle held. A reconstruction may have been missed.", "The values leave out spin–orbit coupling.", "The remaining notes are on the crystal's structure and ground state.", "In our tests on compounds of Rh, Ir, Pd, Pt or Au with oxygen or a halogen, the gap in r²SCAN was typically 30 to 50% narrower than HSE06's, which may itself be too wide."], "structure": {"cell": {"a": 8, "b": 5.206, "c": 7.832, "beta": 95.35}, "sites": [["Ba", "2a", 0, 0, 0], ["Pt", "2c", 0, 0, 0.5], ["P", "4i", 0.3742, 0, 0.6984], ["O", "4i", 0.2476, 0, 0.5405], ["O", "4i", 0.3147, 0, 0.8761], ["O", "8j", 0.0109, 0.2572, 0.311]], "relaxed_in": "r²SCAN", "starting_structure": "a calculated one, made by putting other elements into a structure from the Materials Project or the Crystallography Open Database and relaxing it with the learned potential PET-OMat", "slab": {"atoms": 72, "thickness_A": 23.4, "surface_cell": {"a": 5.21, "b": 8.0, "gamma": 90.0}}}, "values": {"surface_energy_J_per_m2": 0.89, "ionisation_energy_eV": 3.23, "electron_affinity_eV": 1.16, "ionisation_energy_hse06_eV": 4.18, "electron_affinity_hse06_eV": 0.75, "gap_at_face_eV": 2.07, "tensile_surface_stress_averaged_over_directions_N_per_m": -0.4, "outer_atoms_move_out_from_slab_middle_A": {"Ba": -0.35}}, "ground_state": {"method": "r²SCAN", "program": "dft", "energy_above_hull_meV_per_atom": 0, "magnetic_order": "none"}, "run_times": {"this_property": ["The learned potential PET-OMat, first guess at the structure, which DFT may not use (12 atoms): 10 s on 4 vCPUs (AMD EPYC).", "The learned potential PET-OMat, screening and relaxations of candidate slabs, 4 runs (at most 128 atoms): from 82 s (1 face) to 14 min (13 faces) on 16 vCPUs, summing to 21 min.", "r²SCAN relaxation in a fixed cell, 6 runs (cell with vacuum): from 25 s (36 atoms, 12 k-points, 8 steps) to 61 s (48 atoms, 8 k-points, 8 steps) on 16 vCPUs (AMD EPYC), summing to 4.5 min.", "r²SCAN single point, 8 runs (cell with vacuum): from 14 s (36 atoms, 12 k-points) to 44 s (60 atoms, 24 k-points) on 16 vCPUs, summing to 3.9 min.", "r²SCAN single point, 4 runs: from 19 s (24 atoms, 48 k-points) to 35 s (48 atoms, 6 k-points, cell with vacuum) on 4 vCPUs (AMD EPYC), summing to 1.8 min.", "r²SCAN single point with band energies, 3 runs (cell with vacuum): from 52 s (72 atoms, 12 k-points, bands at 22 k-points) to 81 s (72 atoms, 18 k-points, bands at 22 k-points) on 16 vCPUs (AMD EPYC), summing to 3.2 min.", "r²SCAN single point with band energies, 2 runs (12 atoms, bands at 1 k-point): 8 s (64 k-points) and 8 s (48 k-points) on 4 vCPUs (AMD EPYC).", "HSE06 single point with band energies (12 atoms, 64 k-points, bands at 6 k-points): 17 s on 16 vCPUs (AMD EPYC).", "HSE06 single point, 3 runs (cell with vacuum): from 62 s (48 atoms, 6 k-points) to 2.1 min (48 atoms, 8 k-points) on 16 vCPUs, summing to 4.8 min.", "Together these used 10 vCPU-hours.", "These runs were for 3 cuts of its faces together."]}}